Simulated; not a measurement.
{"formula": "Mg30CoHfO32", "space_group": "P4/mmm", "property": "Bader charges", "method": {"name": "r²SCAN+U (U = 2.3 eV on Co), with Bader's analysis of the density", "program": "our DFT code", "known_error": "In our tests on over 100 crystals, our DFT code's and VASP's mean charges of an element differed by 0.01 e in the median, and by about 0.3 e at most, in perchlorates, where our DFT code's match a calculation with all the electrons."}, "notes": ["Sites are numbered by element in the order of the structure's list, and are given only where an element's atoms differ by 0.05 e or more.", "A Bader charge is not an oxidation state: in a salt it's usually smaller, and in an alloy it also counts how the atoms share the space.", "Our own script averages the atoms' charges, and gives any maximum of the density on a bond between two like atoms of a non-metal or metalloid to those atoms.", "The values leave out spin–orbit coupling.", "The remaining notes are on the crystal's structure and ground state.", "r²SCAN+U can choose the wrong magnetic order, or give one to a crystal that really has none."], "caution": "The crystal's structure or ground state is in some doubt; see the notes after the results.", "structure": {"cell": {"a": 8.456, "c": 8.468}, "sites": [["Mg", "1a", 0, 0, 0], ["Mg", "1c", 0.5, 0.5, 0], ["Mg", "2e", 0, 0.5, 0.5], ["Mg", "2f", 0, 0.5, 0], ["Mg", "4j", 0.2484, 0.2484, 0], ["Mg", "4k", 0.2411, 0.2411, 0.5], ["Mg", "8s", 0.2467, 0, 0.2515], ["Mg", "8t", 0.2451, 0.5, 0.2456], ["Co", "1b", 0, 0, 0.5], ["Hf", "1d", 0.5, 0.5, 0.5], ["O", "2g", 0, 0, 0.2378], ["O", "2h", 0.5, 0.5, 0.2415], ["O", "4i", 0, 0.5, 0.248], ["O", "4l", 0.2519, 0, 0], ["O", "4m", 0.2626, 0, 0.5], ["O", "4n", 0.2498, 0.5, 0], ["O", "4o", 0.2477, 0.5, 0.5], ["O", "8r", 0.2505, 0.2505, 0.2508]], "relaxed_in": "r²SCAN+U (U = 2.3 eV on Co)", "starting_structure": "a calculated one from the Materials Project"}, "values": {"mean_charges_e": {"Mg": 1.74, "Co": 0.68, "Hf": 2.08, "O": -1.72}, "charges_of_unlike_sites_e": {"O1": -1.7, "O2": -1.68, "O3": -1.74, "O4": -1.74, "O5": -1.7, "O6": -1.74, "O7": -1.66, "O8": -1.74}, "mean_basin_volumes_Å3": {"Mg": 4.5, "Co": 11.0, "Hf": 11.4, "O": 14.0}}, "ground_state": {"method": "r²SCAN+U", "program": "our DFT code", "energy_above_hull_meV_per_atom": 92, "magnetic_order": "ferromagnetic", "kind_of_order_is_decided_in_this_method": false}, "notes_on_the_results": {"notes": ["The remaining notes are on the crystal's structure and ground state.", "The lowest calculated mixture of competing phases rests on the fitted energy of Co, with which that metal's compounds are usually off by 0.1 eV for each of its atoms, and seldom by over 0.3. Alloys and other metal-rich compounds of Co are left out in r²SCAN+U, and one of them might lower the mixture.", "The magnetic order is undecided, since the lowest states are too close to rank with confidence. The spins lie 8.4 Å or more apart and hardly couple, so they would be paramagnetic at all but the lowest temperatures.", "A distortion to a lower symmetry strains the crystal by up to 0.2% and shifts atoms by up to 0.04 Å, which is averaged out in the structure that is given.", "The ground state's band edges weren't searched for again with spin–orbit coupling, so its gap with that may be too wide.", "The crystal has moments on Hf, which has no U, and in our tests on such compounds so narrow a gap in r²SCAN+U was typically a seventh of HSE06's."]}, "run_times": {"this_property": ["Our DFT code, r²SCAN+U single point with Bader charges (64 atoms, 96 k-points, spin-polarised): 3.5 min on 16 vCPUs (Intel Xeon)."]}}